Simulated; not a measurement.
{"formula": "Zr4FeCoP2", "space_group": "Pm", "property": "altermagnetism and spin splitting", "method": {"name": "r²SCAN", "program": "dft", "known_error": "Its classing of a given order agreed with a second analysis for all 137 antiferromagnets in our tests, so it is as sure as the calculated order and structure."}, "notes": ["The remaining notes are on the crystal's structure and ground state.", "r²SCAN puts the magnetic metals Cr, Fe and Co too low in energy beside many of their compounds, so one that has been made can seem unstable, most of all where that element is among its competing phases.", "r²SCAN can give a metal moments that are too large, or that the real one lacks, and can choose the wrong order."], "values": {"is_altermagnet": false, "largest_spin_moment_within_a_sphere_μB": 2.1}, "structure": {"cell": {"a": 5.285, "b": 3.613, "c": 7.52, "beta": 109.96}, "sites": [["Zr", "1a", 0, 0, 0], ["Zr", "1a", 0.4789, 0, 0.4781], ["Zr", "1b", 0.0622, 0.5, 0.6336], ["Zr", "1b", 0.5552, 0.5, 0.1317], ["Fe", "1a", 0.4069, 0, 0.8459], ["Co", "1b", 0.1327, 0.5, 0.2718], ["P", "1a", 0.9162, 0, 0.3471], ["P", "1b", 0.6364, 0.5, 0.7712]], "relaxed_in": "r²SCAN", "starting_structure": "a calculated one from the Open Quantum Materials Database"}, "ground_state": {"method": "r²SCAN", "program": "dft", "energy_above_hull_meV_per_atom": 75, "magnetic_order": "antiferromagnetic"}, "notes_on_the_results": {"notes": ["In the calculated order, spins are parallel out to 7.23 Å, and opposed in all of the Fe–Fe pairs at 7.52 Å and in all at 7.57 Å. The real crystal's pattern can be another.", "It isn't an altermagnet, since a translation takes one spin's atoms to the other's, which makes the two spins' bands the same at every k-point. None of the orders that were searched is one."]}}